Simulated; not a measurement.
{"formula": "Rb2Cu3RhF12", "space_group": "R-3m", "property": "relaxed structure and formation energy", "method": {"name": "r²SCAN", "program": "dft", "known_error": "On oxides and halides in our tests, it missed measured formation enthalpies by 0.07 eV per atom and volumes by 1% on average. Its competing phases and elements may have used any of our builds. Put on one zero, their energies agreed within 0.13 meV per atom in nine of ten, but about one magnetic run in fifty ended in another state."}, "notes": ["A learned potential took the relaxation's first steps, and DFT finished it. No distortion of lower symmetry was looked for, except any that an order of spins or orbitals brings, so the crystal may be unstable against one.", "The hull is built from a list of measured and predicted phases of these elements, in the same method. Most of those were relaxed by a learned potential and then loosely by DFT, which in a few left the potential's cell as it was.", "In our tests the cohesive energies of 22 transition metals missed by 0.4 eV per atom on average, and a compound carries its elements' errors in proportion.", "The states at the Fermi level are averaged over about 0.1 eV.", "A label such as F1 counts that element's sites, in the structure's order.", "The formation energy is relative to bcc Rb, fcc Cu, fcc Rh and F₂ molecules.", "Our list of phases has no other structure of this formula, so none was compared.", "Without a U, r²SCAN can turn an insulating oxide or halide with moments into a metal.", "The calculation leaves out spin–orbit coupling, which is strong on Rh, and can change or remove the moments, and with them the order and any gap.", "r²SCAN can give a metal moments that are too large, or that the real one lacks, and can choose the wrong order."], "caution": "Some of these results are doubtful; see the notes after them.", "values": {"formation_energy_eV_per_atom": -2.138, "energy_above_hull_meV_per_atom": 11, "cohesive_energy_eV_per_atom": 3.76, "band_gap_eV": 0.0, "states_at_fermi_level_per_eV_per_atom": 0.31, "unenhanced_sommerfeld_coefficient_mJ_per_K2_per_mol_of_atoms": 0.74, "density_g_per_cm3": 4.22, "volume_Å3_per_atom": 15.14, "magnetic_order": "ferrimagnetic", "kind_of_order_is_decided_in_this_method": false, "net_moment_μB_per_formula_unit": 1.81, "dimensions_of_bonding": 3, "is_polar": false, "nearest_neighbours_Å": {"Cu–F": 1.89, "Rh–F": 1.94, "Rb–F": 3.02}, "neighbours": {"Rb": "15 F at 3.02 to 3.55 Å [3 more F at 4.14 Å]", "Cu": "6 F (4 at 1.89 and 2 at 2.18 Å) [CuF₆ octahedron, uneven bonds, angles 85 to 95°]", "Rh": "6 F at 1.94 Å [RhF₆ octahedron, angles 87 to 93°]", "F1": "2 Cu at 1.89 Å (136° apart) and 1 Rb at 3.02 Å", "F2": "1 Rh at 1.94 Å, 1 Cu at 2.18 Å (Rh–F–Cu 133°) and 3 Rb (1 at 3.19 and 2 at 3.53 Å)"}, "shortest_distances_of_other_pairs_Å": {"Cu–Cu": 3.51, "Cu–Rh": 3.78}, "lowest_mixture_of_other_formulas": [{"formula": "CuF2", "space_group": "P2_1/c", "share_of_atoms": 0.5, "formation_energy_eV_per_atom": -1.833, "structure_is_from": "the Materials Project"}, {"formula": "Rb2RhF6", "space_group": "P-3m1", "share_of_atoms": 0.5, "formation_energy_eV_per_atom": -2.463, "structure_is_from": "the Materials Project"}], "energy_above_that_mixture_meV_per_atom": 11}, "structure": {"cell": {"a": 7.016, "c": 19.173}, "sites": [["Rb", "6c", 0, 0, 0.3867], ["Cu", "9d", 0.5, 0, 0.5], ["Rh", "3a", 0, 0, 0], ["F", "18h", 0.1318, 0.8682, 0.1877], ["F", "18h", 0.1343, 0.8657, 0.9452]], "relaxed_in": "r²SCAN", "before_relaxation": {"source": "a calculated one from the Alexandria database", "space_group": "R-3m", "cell": {"a": 7.144, "c": 19.315}, "sites": [["Rb", "6c", 0, 0, 0.3859], ["Cu", "9d", 0.5, 0, 0.5], ["Rh", "3a", 0, 0, 0], ["F", "18h", 0.1332, 0.8668, 0.1881], ["F", "18h", 0.1346, 0.8654, 0.9452]]}}, "notes_on_the_results": {"notes": ["Through its 6 F, Cu shares corners with 4 Cu (Cu–F–Cu 136°) and 2 Rh. Through its 6 F, Rh shares corners with 6 Cu. That count leaves out Rb.", "The magnetic order is undecided, since the lowest states are too close to rank with confidence.", "In its magnetic order, a distortion strains the crystal by up to 0.6% and shifts atoms by up to 0.06 Å, which is averaged out in the structure that is given. Before that averaging, 2/3 of Cu has 6 F (2 at 1.89, 2 at 1.90 and 2 at 2.16 Å) and 1/3 has 6 F (4 at 1.89 and 2 at 2.23 Å); Rh has 6 F (4 at 1.93 and 2 at 1.96 Å).", "Its Fermi level lies about 0.2 eV below a gap of about 0.6 eV, with 1 hole between them for every 18 atoms."]}, "run_times": {"relaxation_and_ground_state": ["The learned potential PET-MAD, first guess at the structure, which DFT may not use (18 atoms): 16 s on 4 vCPUs (AMD EPYC).", "r²SCAN single point, 4 runs (18 atoms): from 14 s (4×4×4 k-mesh, light settings) to 27 s (4×4×4 k-mesh, spin-polarised, light settings) on 4 vCPUs (Intel Xeon), summing to 92 s.", "r²SCAN single point, 11 runs (spin-polarised): from 7 s (18 atoms, 4×4×4 k-mesh, light settings) to 2.6 min (36 atoms, 216 k-points) on 16 vCPUs, summing to 6.2 min.", "r²SCAN relaxation, 3 runs (spin-polarised): from 21 s (18 atoms, 162 k-points, 8 steps) to 56 s (36 atoms, 36 k-points, 6 steps) on 16 vCPUs (Intel Xeon), summing to 1.9 min.", "r²SCAN single point (36 atoms, 32 k-points, spin-polarised, light settings): 64 s on 16 vCPUs (Intel Xeon).", "r²SCAN single point with band energies, 2 runs (18 atoms, 432 k-points, spin-polarised): 71 s (bands at 60 k-points) and 98 s (bands at 242 k-points) on 16 vCPUs (Intel Xeon).", "Together these used 3.3 vCPU-hours."]}}